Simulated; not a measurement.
{"formula": "GaTe", "space_group": "C2/m", "property": "sound speeds, the Debye temperature, and rough estimates of the thermal conductivity", "method": {"name": "Christoffel's equation for sound, starting from the crystal as relaxed in LDA", "program": "dft", "run_in": "LDA", "by_quantity": ["Debye temperature, longitudinal speed of sound, transverse speed of sound: LDA, from the elastic constants"], "in_general": "The elastic constants, from strained cells in the ground state's own method, give the speeds and the Debye temperature. Cahill's model gives the conductivity of a glass, and Slack's formula a rough one for the crystal, with no scattering calculated and the anharmonicity guessed from Poisson's ratio. In our test on 51 measured crystals, with r²SCAN's elastic constants, Slack's was typically off by a factor of 2.6, either way. The ground state's own program gives the stresses. Our own scripts fit the elastic constants to them, and apply the published formulas.", "caveats": ["LDA has no long-range dispersion forces, so any speed that rests on contacts between neutral layers, chains or molecules is unsure."]}, "notes": ["LDA has no long-range dispersion forces, so any speed that rests on contacts between neutral layers, chains or molecules is unsure."], "structure": {"cell": {"a": 16.884, "b": 4.052, "c": 10.23, "beta": 102.78}, "sites": [["Ga", "4i", 0.0633, 0, 0.0822], ["Ga", "4i", 0.2577, 0, 0.7012], ["Ga", "4i", 0.3636, 0, 0.5795], ["Te", "4i", 0.0382, 0, 0.3306], ["Te", "4i", 0.3445, 0, 0.3181], ["Te", "4i", 0.3413, 0, 0.9515]], "relaxed_in": "LDA", "starting_structure": "a measured one from the Crystallography Open Database"}, "values": {"longitudinal_sound_speed_of_a_polycrystal_in_km/s": 2.98, "shear_sound_speed_of_a_polycrystal_in_km/s": 1.73, "Debye_mean_of_the_sound_speeds_in_km/s": 1.83, "highest_sound_speed_in_any_direction_in_km/s": 3.8, "lowest_sound_speed_in_any_direction_in_km/s": 1.23, "acoustic_impedance_of_a_polycrystal_in_MRayl": 17.1, "Debye_temperature_from_the_elastic_constants_in_K": 179, "least_lattice_thermal_conductivity_at_300_K_by_Cahill's_model_in_W/(m_K)": 0.38, "lattice_thermal_conductivity_at_300_K_by_Slack's_formula_in_W/(m_K)": 1.6}, "notes_on_the_results": {"notes": ["Sound, from the elastic constants by the DFT code's LDA: in a polycrystal 2.98 km/s lengthwise and 1.73 in shear, from a bulk modulus of 28.0 GPa, a shear modulus of 17.3 GPa and a density of 5.76 g/cm³. Its acoustic impedance is 17.1 MRayl.", "The three waves' speeds in km/s are 2.63, 2.14 and 1.34 along a; 3.78, 2.30 and 1.23 along b; 3.47, 1.34 and 1.31 along c. Over all directions they range from 1.23 to 3.80.", "Debye temperature: 179 K, from a mean speed of 1.83 km/s, which is over the single crystal's directions and weights the slowest waves most.", "Cahill's model gives 0.38 W/(m K) at 300 K for the conductivity that its lattice would have as a glass, which is roughly the least that it could have.", "Slack's formula gives 1.6 W/(m K) at 300 K, for 12 atoms in the primitive cell and a Grüneisen parameter of 1.47, which is only guessed from Poisson's ratio, 0.24. No scattering of phonons was calculated."]}, "run_times": {"this_calculation": ["LDA relaxation in a fixed cell for the elastic constants, 9 runs (12 atoms, 160 k-points): from 48 s (3 steps) to 2.2 min (5 steps) on 16 vCPUs (Intel Xeon), summing to 13 min.", "LDA single point for the elastic constants (12 atoms, 160 k-points): 22 s on 4 vCPUs (Intel Xeon).", "Together these used 3.6 vCPU-hours."]}}